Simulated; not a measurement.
{"formula": "La3Pt5Zn6", "space_group": "Pmmn", "property": "Bader charges", "method": {"name": "r²SCAN, with Bader's analysis of the density", "program": "our DFT code", "known_error": "In our tests on over 100 crystals, our DFT code's and VASP's mean charges of an element differed by 0.01 e in the median, and by about 0.3 e at most, in perchlorates, where our DFT code's match a calculation with all the electrons."}, "notes": ["Sites are numbered by element in the order of the structure's list, and are given only where an element's atoms differ by 0.05 e or more.", "A Bader charge is not an oxidation state: in a salt it's usually smaller, and in an alloy it also counts how the atoms share the space.", "Our own script averages the atoms' charges, and gives any maximum of the density on a bond between two like atoms of a non-metal or metalloid to those atoms.", "Electrons between the atoms, as in an electride, count as an atom's unless the density has a maximum there.", "The values leave out spin–orbit coupling."], "values": {"mean_charges_e": {"La": 1.6, "Pt": -1.26, "Zn": 0.25}, "charges_of_unlike_sites_e": {"La1": 1.65, "La2": 1.58, "Pt1": -1.07, "Pt2": -1.17, "Pt3": -1.44, "Zn1": 0.28, "Zn2": 0.29, "Zn3": 0.24, "Zn4": 0.22}, "mean_basin_volumes_Å3": {"La": 20.6, "Pt": 24.1, "Zn": 14.1}}, "structure": {"origin_choice": 2, "cell": {"a": 4.284, "b": 12.913, "c": 9.652}, "sites": [["La", "2a", 0.25, 0.25, 0.2348], ["La", "4e", 0.25, 0.56, 0.2506], ["Pt", "2a", 0.25, 0.25, 0.6993], ["Pt", "4e", 0.25, 0.1378, 0.9562], ["Pt", "4e", 0.25, 0.5901, 0.638], ["Zn", "2b", 0.25, 0.75, 0.0484], ["Zn", "2b", 0.25, 0.75, 0.4735], ["Zn", "4e", 0.25, 0.1029, 0.5145], ["Zn", "4e", 0.25, 0.5663, 0.9165]], "relaxed_in": "r²SCAN", "starting_structure": "a calculated one from the Alexandria database"}, "ground_state": {"method": "r²SCAN", "program": "our DFT code", "energy_above_hull_meV_per_atom": 21, "magnetic_order": "none"}, "run_times": {"this_property": ["Our DFT code, r²SCAN single point with Bader charges (28 atoms, 162 k-points): 77 s on 16 vCPUs (Intel Xeon)."]}}